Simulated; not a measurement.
{"formula": "CrCl3", "space_group": "C2/m", "property": "relaxed structure and ground state", "method": {"name": "PBE", "program": "dft", "in_general": "The crystal is relaxed with density functional theory in a plane-wave PAW code, using PBE, a GGA functional, with spin. DFT starts from a learned potential's guess (PET-MAD or PET-OMat) where that lies near the starting structure, and from the starting structure too where the guess goes far. A few collinear magnetic orders are tried wherever a moment survives, and the relaxation keeps the starting symmetry unless such an order lowers it. All this is at 0 K, for perfectly ordered crystals, without zero-point energy, spin–orbit coupling, a Hubbard U or long-range dispersion forces.", "caveats": ["An early structure has it in P3₂12. This is the accepted one at room temperature, in C2/m."]}, "caution": "Some of these results are doubtful; see the notes after them.", "values": {"volume_Å3_per_atom": 26.83, "density_g_per_cm3": 2.45, "formation_energy_eV_per_atom": -1.186, "band_gap_eV": 1.69, "least_direct_gap_eV": 1.74, "magnetic_order": "ferromagnetic", "net_spin_moment_μB_per_formula_unit": 3.0, "largest_atomic_spin_moment_μB": 2.66}, "structure": {"cell": {"a": 6.062, "b": 10.498, "c": 6.986, "beta": 105.08}, "sites": [["Cr", "4g", 0, 0.1667, 0], ["Cl", "4i", 0.1992, 0, 0.198], ["Cl", "8j", 0.2393, 0.32, 0.1979]], "relaxed_in": "PBE", "starting_structure": "a calculated one from the Materials Project", "before_relaxation": {"space_group": "C2/m", "cell": {"a": 6, "b": 10.383, "c": 6.29, "beta": 107.49}, "sites": [["Cr", "4g", 0, 0.1667, 0], ["Cl", "4i", 0.2135, 0, 0.2234], ["Cl", "8j", 0.2481, 0.3222, 0.2224]]}}, "notes_on_the_results": {"notes": ["Relaxed CrCl₃: space group C2/m, 8 atoms in the primitive cell, 26.83 Å³ per atom, 2.45 g/cm³", "Neighbours: Cr has 6 Cl at 2.36 Å [CrCl₆ octahedron, angles 84 to 94°]. Cl1 has 2 Cr at 2.36 Å (96° apart). Cl2 has 2 Cr at 2.36 Å (96° apart). The shortest Cr–Cr distance is 3.50 Å.", "The strongest bonds, judged by their lengths, form layers, and the shortest contact between those is Cl–Cl at 4.44 Å.", "Formation energy: −1.186 eV per atom, from antiferromagnetic bcc Cr (space group Im-3m) and Cl₂ molecules.", "Magnetism: undecided, since the lowest states are too close to rank with confidence. One has opposed spins and no net moment, and the results here are for another, which is ferromagnetic, with a net moment of 3.00 μB per formula unit (μ₀M = 0.326 T). The moments within atomic spheres, whose radii are about 0.4 of each atom's shortest bond and so grow with it, are Cr 2.66 μB.", "This is the lowest state found from 20 collinear starts. On the structure relaxed from parallel spins, rougher runs with fewer k-points give the states these energies in meV per Cr, by the share of Cr–Cr pairs that are opposed: none at 3.50 Å, 2/5 at 6.99 Å and all at 7.07 Å, 0.0; none at 3.50 Å, 1/5 at 6.99 Å and half at 7.07 Å, 0.0; parallel, 0; 1/3 at 3.50 Å, all at 6.99 Å and half at 7.07 Å, +3.8; all at 3.50 Å, 3/5 at 6.99 Å and all at 7.07 Å, +8.8. With the full k-points, and relaxed only where that promised a gain, the best other state lies within 0.1 meV per Cr of it. The gap depends on the order: in PBE and on the same k-points, the other state, with opposed spins and no net moment, has a gap that is 0.08 eV wider. The list leaves out further states, from +3.8 up.", "Band gap (PBE): 1.69 eV, indirect, from the zone-boundary point k = (0, 1, 0) to the zone-boundary point k = (0, 1, 0.5). Both edges belong to the majority spin. The least direct gap within one spin is 1.74 eV, at the zone-boundary point k = (0, 1, 0.5). Here k is in the reciprocal axes of the conventional cell."]}, "run_times": {"this_calculation": ["PBE single point, 28 runs: from 4 s (8 atoms, 48 k-points, spin-polarised) to 15 s (16 atoms, 72 k-points, spin-polarised, light settings) on 4 vCPUs (AMD EPYC), summing to 3.3 min.", "PBE single point (32 atoms, 12 k-points, spin-polarised, light settings): 25 s on 16 vCPUs (Intel Xeon).", "PBE relaxation (8 atoms, 48 k-points, spin-polarised, 8 steps): 9 s on 4 vCPUs (AMD EPYC).", "PBE relaxation, 5 runs (spin-polarised): from 8 s (16 atoms, 32 k-points, 2 steps) to 52 s (16 atoms, 32 k-points, 10 steps) on 16 vCPUs, summing to 2.0 min.", "PBE single point with band energies, 2 runs (8 atoms, 192 k-points, spin-polarised): 8 s (bands at 97 k-points) and 14 s (bands at 54 k-points) on 16 vCPUs (AMD EPYC).", "PBE single point with band energies (8 atoms, 192 k-points, bands at 11 k-points, spin-polarised): 11 s on 4 vCPUs (AMD EPYC).", "Together these used 60 vCPU-minutes."]}}